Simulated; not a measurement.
{"formula": "KLa(SO4)2·H2O", "space_group": "P3_221", "property": "Bader charges", "method": {"name": "r²SCAN, with Bader's analysis of the density", "program": "our DFT code", "known_error": "In our tests on over 100 crystals, our DFT code's and VASP's mean charges of an element differed by 0.01 e in the median, and by about 0.3 e at most, in perchlorates, where our DFT code's match a calculation with all the electrons."}, "notes": ["Sites are numbered by element in the order of the structure's list, and are given only where an element's atoms differ by 0.05 e or more.", "A Bader charge is not an oxidation state: in a salt it's usually smaller, and in an alloy it also counts how the atoms share the space.", "Our own script averages the atoms' charges, and gives any maximum of the density on a bond between two like atoms of a non-metal or metalloid to those atoms.", "The remaining notes are on the crystal's structure and ground state.", "The gap in r²SCAN is typically 20 to 30% too narrow, by our tests."], "values": {"mean_charges_e": {"K": 0.89, "La": 2.36, "H": 0.63, "S": 4.08, "O": -1.41}, "charges_of_unlike_sites_e": {"O1": -1.22, "O2": -1.43, "O3": -1.42, "O4": -1.44, "O5": -1.44}, "mean_basin_volumes_Å3": {"K": 18.1, "La": 17.9, "H": 2.4, "S": 3.5, "O": 16.3}}, "structure": {"cell": {"a": 7.206, "c": 13.243}, "sites": [["K", "3a", 0.4488, 0, "2/3"], ["La", "3b", 0.4364, 0, "1/6"], ["H", "6c", 0.041, 0.955, 0.4576], ["S", "6c", 0.0043, 0.4418, 0.592], ["O", "3b", 0.0819, 0, "1/6"], ["O", "6c", 0.1143, 0.6239, 0.6631], ["O", "6c", 0.1197, 0.3689, 0.0102], ["O", "6c", 0.1376, 0.6132, 0.143], ["O", "6c", 0.1601, 0.4138, 0.5305]], "relaxed_in": "r²SCAN", "starting_structure": "a calculated one from the Materials Project"}, "ground_state": {"method": "r²SCAN", "program": "our DFT code", "energy_above_hull_meV_per_atom": 8, "magnetic_order": "none"}, "notes_on_the_results": {"notes": ["The basins leave out 2% of the cell, where the density is under 0.001 electrons per bohr³."]}, "run_times": {"this_property": ["Our DFT code, r²SCAN single point with Bader charges (45 atoms, 75 k-points): 31 s on 16 vCPUs (AMD EPYC)."]}}